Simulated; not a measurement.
{"formula": "TiPdZnAl", "space_group": "F-43m", "property": "Bader charges", "method": {"name": "r²SCAN, with Bader's analysis of the density", "program": "our DFT code", "known_error": "In our tests on over 100 crystals, our DFT code's and VASP's mean charges of an element differed by 0.01 e in the median, and by about 0.3 e at most, in perchlorates, where our DFT code's match a calculation with all the electrons."}, "notes": ["A Bader charge is not an oxidation state: in a salt it's usually smaller, and in an alloy it also counts how the atoms share the space.", "Our own script averages the atoms' charges, and gives any maximum of the density on a bond between two like atoms of a non-metal or metalloid to those atoms.", "Electrons between the atoms, as in an electride, count as an atom's unless the density has a maximum there."], "structure": {"cell": {"a": 6.191}, "sites": [["Ti", "4a", 0, 0, 0], ["Pd", "4c", 0.25, 0.25, 0.25], ["Zn", "4d", 0.75, 0.75, 0.75], ["Al", "4b", 0.5, 0.5, 0.5]], "relaxed_in": "r²SCAN", "starting_structure": "a calculated one from the Alexandria database"}, "values": {"mean_charges_e": {"Ti": 1.37, "Pd": -1.93, "Zn": -0.71, "Al": 1.27}, "mean_basin_volumes_Å3": {"Ti": 10.4, "Pd": 23.0, "Zn": 16.6, "Al": 9.4}}, "ground_state": {"method": "r²SCAN", "program": "our DFT code", "energy_above_hull_meV_per_atom": 71, "magnetic_order": "none"}, "run_times": {"this_property": ["Our DFT code, r²SCAN single point with Bader charges (4 atoms, 15×15×15 k-mesh): 12 s on 4 vCPUs (AMD EPYC)."]}}